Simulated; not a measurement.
{"formula": "La3ZnGaSe7", "space_group": "P6_3", "property": "point defect", "of": {"defect": "F on Se's site", "site": ["Se", "6c", 0.0934, 0.5736, 0.7328]}, "method": {"name": "r²SCAN+rVV10 supercell at one k-point, searched from several starting structures in PBEsol, corrected for its size, and set against HSE06's band edges", "program": "VASP 6.6.1, with our DFT code for the band edges and the permittivity, and pydefect 0.10.1 for the correction"}, "notes": ["Charges from +1 to −1 were calculated, in a supercell of 48 atoms whose images lie 10.6 Å apart. There, at one mean-value k-point, away from Γ, VASP relaxed 13 defect structures with PBEsol, and then, with r²SCAN+rVV10, the best at each charge that the defect held. A relaxation stops, often at its first step in the second functional, once it is predicted to gain under 4 meV more in the first or 8 meV in the second, and that gain is counted. One that runs out of steps may have up to 50 meV left. The size correction (after Kumagai and Oba) uses a static permittivity of 15.5 to 16.6 by axis. Of three sites it is on the one that is lowest at a charge of +1, by 0.56 and 0.64 eV in PBEsol. Its other charges were started only there, and on another site its levels may differ.", "F₂ is taken as no richer than at 1000 K and 1 bar, and all else is at 0 K.", "The remaining notes are on the crystal's structure and ground state.", "The gap in r²SCAN+rVV10 is typically 20 to 30% too narrow, by our tests."], "caution": "Some of these results are doubtful; see the notes after them.", "structure": {"cell": {"a": 10.616, "c": 6.366}, "sites": [["La", "6c", 0.1458, 0.3744, 0], ["Zn", "2a", 0, 0, 0.4359], ["Ga", "2b", "1/3", "2/3", 0.5872], ["Se", "2b", "1/3", "2/3", 0.2146], ["Se", "6c", 0.0934, 0.5736, 0.7328], ["Se", "6c", 0.1007, 0.2547, 0.4677]], "relaxed_in": "r²SCAN+rVV10", "starting_structure": "a guess, made by putting other elements into another crystal's structure, and relaxing or resizing it with learned potentials"}, "values": {"host_band_gap_eV": 2.45, "stable_charges": [1, -1], "transition_levels": [{"charges": "+1/-1", "above_valence_band_eV": 1.52, "below_conduction_band_eV": 0.93}], "formation_energy_with_fermi_level_at_valence_band_top_eV": {"+1": 0.31, "0": 2.23, "-1": 3.35}, "formation_energy_with_fermi_level_in_mid_gap_eV": 1.53, "growth_for_these_energies": {"favours_the_defect": "most", "chemical_potentials_from_elements_at_0_K_eV": {"F": -4.76, "Se": -1.03}, "in_equilibrium_with": ["solid La₂Se₃ (structure by analogy)", "solid ZnSe from the Materials Project", "solid GaSe from the Materials Project", "solid LaSeF from the Materials Project"]}, "capture_of_a_carrier": {"charge_before": 0, "captures": "electron", "zero_phonon_line_eV": 1.33, "relaxation_energy_eV": 0.68, "mean_phonon_energy_meV": 18, "huang_rhys_factor": 37.7, "classical_barrier_to_nonradiative_capture_eV": 0.16, "emission_peak_if_radiative_eV": 0.65, "emission_width_at_300_K_eV": 0.45}}, "ground_state": {"method": "r²SCAN+rVV10", "program": "our DFT code", "energy_above_hull_meV_per_atom": 0, "magnetic_order": "none"}, "notes_on_the_results": {"notes": ["Aligned by the mean electrostatic potential, HSE06's valence-band top lies 0.23 eV below r²SCAN+rVV10's, and its conduction-band bottom 0.21 eV above r²SCAN+rVV10's, whose gap is 2.01 eV with the supercell's settings. Unless it is said below, a deep level stays put while those edges move, so its depth changes by that edge's shift.", "The level (+1/−1) takes more than one electron at once (negative U), and there the charge 0 lies 0.40 eV higher.", "At a charge of +1, it has 1 Ga at 2.04 Å and 2 La at 2.63 to 2.71 Å, where Se had 1 Ga at 2.41 Å and 3 La at 2.98 to 3.22 Å (of which 1 La is now 4.18 Å away), and lies 0.8 Å off the site. At a charge of −1, it has 2 La at 2.29 to 2.36 Å, where Se had 1 Ga at 2.41 Å and 3 La at 2.98 to 3.22 Å (of which 2 La are now 3.91 to 4.84 Å away and 1 Ga is now 3.39 Å away), and lies 1.9 Å off the site.", "At a charge of 0 the defect can capture an electron from the conduction-band bottom, which frees 1.33 eV. The atoms then move, by 4.5 amu^½ Å in mass-weighted distance, and give 0.68 eV to phonons, so the emission peaks at 0.65 eV. Of that relaxation, 0.12 eV is the correction for the cell's size, mostly for the ions' polarisation beyond it. The motion and its forces are only those within the cell. By the forces that set off that motion, the phonons' mean energy is 18 meV, and so the Huang–Rhys factor is 38. That makes the band 0.26 eV wide at half its height in the cold, and 0.45 eV at 300 K. The two states' parabolas cross 0.16 eV up, which is the classical barrier to capture without light. Any error in HSE06's gap passes into these energies. This capture is at the level (0/−1), 1.12 eV above the valence-band top and 1.33 eV below the conduction-band bottom. That isn't among the levels above, since the state at a charge of 0 misses being stable by 0.40 eV where it comes nearest. In that state, with one unpaired electron and 40% of the atoms' spin on one Ga, it has 2 La at 2.28 to 2.40 Å, where Se had 1 Ga at 2.41 Å and 3 La at 2.98 to 3.22 Å (of which 2 La are now 3.93 to 4.83 Å away and 1 Ga is now 3.63 Å away), and lies 1.8 Å off the site. Stiff modes rule the phonons' mean energy, so the Huang–Rhys factor is a lower bound. In our tests in GaN, this method's emission peaks were 0.15 to 0.9 eV too low.", "Much of the conduction-band bottom lies on La, whose 4f levels r²SCAN+rVV10 misplaces, so the defect's levels are less sure than usual.", "Only the nearest neighbours are listed, so longer bonds may be left out. HSE06 often makes so wide a gap too narrow, by a few tenths of an eV or, in the widest, by over 2 eV, so levels may lie further from one edge or both than is given, and one just inside the true gap may be missed. The edges' error also passes into the formation energies of charged states, and of those with a shallow or localised carrier."], "on_the_method": {"known_error": "Twenty donors' levels were 0.15 eV from measured ones on average, but the seven deeper than 0.1 eV were 0.4 off and the worst 1.4; formation energies were 0.5 eV off for Schottky and Frenkel pairs, nearly all in halides, and a like calculation of neutral oxygen vacancies was 0.8 eV off."}}, "run_times": {"this_property": ["Our DFT code, r²SCAN single point (24 atoms, 36 k-points): 31 s on 4 vCPUs (AMD EPYC).", "Our DFT code, r²SCAN single point (24 atoms, 96 k-points): 16 s on 16 vCPUs (AMD EPYC).", "Our DFT code, r²SCAN single point with band energies, 2 runs (24 atoms, 36 k-points): 29 s (bands at 37 k-points) and 53 s (bands at 55 k-points) on 16 vCPUs (AMD EPYC).", "Our DFT code, r²SCAN single point with band energies, 2 runs (24 atoms): 40 s (36 k-points, bands at 6 k-points) and 63 s (45 k-points, bands at 4 k-points) on 4 vCPUs.", "Our DFT code, HSE06 single point with band energies (24 atoms, 36 k-points, bands at 3 k-points): 8.3 min on 32 vCPUs (Intel Xeon).", "Our DFT code, r²SCAN DFPT Γ-point phonons, permittivity and Born charges with their ground state (24 atoms, 45 k-points, further k-points of its own for the field's response): 7.8 min on 16 vCPUs (Intel Xeon).", "pydefect, finite-size charge corrections, 17 runs: 2 to 3 s each on 4 vCPUs (AMD EPYC), summing to 37 s.", "Its runs, timed or not, include those on the perfect crystal, and any on an element, but not those behind its hull of competing phases."]}}